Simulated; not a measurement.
{"subject": "InP with Hg on 1.56% of the In sites (3.1×10²⁰ cm⁻³)", "series": ["Dopants on 1.56% of the In sites of InP (3.1×10²⁰ cm⁻³)", "Hg on In in InP"], "host": {"name": "InP", "space_group": "F-43m", "conventional_vectors_ang": {"a": [5.886, 0.0, 0.0], "b": [0.0, 5.886, 0.0], "c": [0.0, 0.0, 5.886]}, "about": "Its lattice was relaxed beforehand in our DFT code, with r²SCAN+rVV10.", "conduction_edge_at": "Γ", "valence_edge_at": "Γ"}, "cell": {"about": "One neutral dopant in a periodic cell with the undoped lattice, so the dopants form an ordered array, all of them substitutional, with no pairs, clusters or compensating defects. It doesn't show whether so much can be dissolved, or how much of it would be active in a real sample. In particular, one neutral dopant can't form a negative DX centre by taking another's electron.", "formula": "In63P64Hg", "nearest_dopants_apart_ang": 16.6, "vectors_ang": [[0.0, 11.771, 11.771], [11.771, 0.0, 11.771], [11.771, 11.771, 0.0]]}, "structure": {"method": "r²SCAN in VASP 6.6.1 (our patched build), on a k-mesh of 3×3×3, through Γ, with our own optimiser. PBEsol first relaxed 6 starts with no symmetry in a cell of 64 atoms: the dopant on its site, with its neighbours moved out or in, with a bond broken in either of two ways, and shaken. r²SCAN then relaxed the lowest few there, each with the symmetry that it nearly had, and the best once more with no symmetry and a bond stretched. The lowest, and up to three others that might be lower at this concentration, were then relaxed in this cell. A form with less symmetry is taken only if it's lower by about 0.03 eV. In r²SCAN, a dopant whose valence differs from the replaced atom's began with a moment, and unless one is given lost it, or was lower without it. A hybrid's own relaxation, which wasn't run, might trap a carrier that this leaves free.", "site": "In site, beside 4 P", "point_group": "-43m", "keeps_the_site's_symmetry": true, "dopant's_move_ang": 0.0, "bonds_ang": ["P 2.546", "P 2.546", "P 2.546", "P 2.546"], "the_replaced_atom's_bonds_ang": ["P 2.549", "P 2.549", "P 2.549", "P 2.549"], "atoms_near_the_dopant_ang": ["Hg 0.000 0.000 0.000", "P 1.470 -1.470 -1.470", "P -1.470 1.470 -1.470", "P -1.470 -1.470 1.470", "P 1.470 1.470 1.470", "In 2.931 2.931 0.017", "In -2.931 -2.931 0.017", "In 2.931 0.017 2.931", "In -0.017 -2.931 2.931", "In -2.931 0.017 -2.931", "In -0.017 2.931 -2.931", "In 0.017 2.931 2.931", "In -2.931 -0.017 2.931", "In -2.931 2.931 -0.017", "In 0.017 -2.931 -2.931", "In 2.931 -0.017 -2.931", "In 2.931 -2.931 -0.017"]}, "lattice_strain": {"method": "r²SCAN in VASP 6.6.1 (our patched build): the doped cell's stress, less the undoped cell's and corrected for the plane waves' cutoff and the forces left on its atoms, over the host's stiffness. This is the strain that would free the cell, to first order, averaged over the dopant's orientations. It includes the free carriers' own effect. The bands below are at the undoped lattice, and the gap's further change is the undoped host's under this strain, in r²SCAN.", "known_error": "Against measured lattices, for 17 dopants in Si, Ge, diamond, GaAs, GaSb and two oxides, the median error in the strain over the dopants' density was 0.25 Å³, or 9%, with every sign right, which passed our check. In those oxides, Nb's in SrTiO₃ was 1% too large, and Sn's in In₂O₃ 37% too small. It has no layered host.", "mean_linear_strain_percent": -0.014, "linear_strain_over_the_dopants'_density_ang3": -0.45, "gap's_further_change_eV": 0.002}, "bands": {"method": "Each method is a self-consistent run in VASP 6.6.1 (our patched build) on the structure above, with a Gaussian smearing of 0.08 eV and no spin–orbit coupling. Our own script unfolds its orbitals by projecting them on the host's Bloch states. A doped cell's band edge is where most of the weight of the host's edge state has gone, so the dopant's own states may lie in the gap beyond it. Where the dopant splits degenerate states, an edge or valley is the mean of those that fold onto one k-point of the cell. Changes are from the same cell with no dopant, and an edge's own shift is against the mean potential at the cores of the host's atoms beyond the dopant's neighbours. A share on an atom is that of the weight within all the atoms' spheres. Carriers count as free where over half of their orbital (or 35%, if that gives a whole number of them) lies on the host's few states nearest the edge, or nearly all on its nearest dozen, and the edge itself holds some. Two filled orbitals that share one such state evenly count as one. The plane waves reach 330 eV, with the PAW files Hg, In_d_GW and P_GW. The undoped host's Fermi surface for that many carriers comes from fine k-meshes of its primitive cell, in the same method, at 0 K, and gives the rigid bands' values. The unfolded band's shift and slope at 4 pairs of k-points then give the values with the dopant, and those with the same carriers in a uniform background in its place. Those points lie away from the array's Bragg planes, on HSE06's surface for the nearest of 0.5, 1, 2 or 3 carriers in the cell. An ordered array also slows an orbital just by mixing in the host's states that it folds nearby, as a random alloy wouldn't. So the slope is divided by that which the same mixture of up to 14 of the nearest would have in the rigid bands. The Fermi level and the edges keep the array's repulsion between those states, except among nearly level ones, whose mean is taken. The optical mass is ne²/ε₀ωp², with ωp unscreened, so a measured plasma edge lies lower by about √ε∞. It has no enhancement by phonons. None of these functionals has the carriers' dynamical screening, which narrows a real doped crystal's gap, and only the hybrid has part of their exchange. The absorption edge is the lowest vertical transition that the carriers don't block, whether or not it's allowed, with no excitons or band tails. The band that holds no carriers is taken to shift as its edge does.", "known_error": "The masses missed our check against measured plasma energies: for 10 pairs of host and dopant, HSE06's median error was 32%, and the meta-GGAs' 19 to 34%. In HSE06, Mo in In₂O₃ got no mass, and counts as a miss. P in Ge was within 1%, Sn in In₂O₃ about 10% too light, C in GaAs 45% too heavy, and Nb in SrTiO₃ 65% too light. Two labs' masses for Al in ZnO themselves differ by a factor of 1.8. The rise of the absorption edge, or of the Fermi level over the valence edge, missed our check: for 10 donors in oxides and GaN, HSE06's was always above the measured one, by a median of 0.24 eV, or 82%, and the meta-GGAs' by 0.23 to 0.29 eV. It had the right order in 39 of the 41 pairs of one lab's samples that differ by over 0.05 eV. The gap's narrowing by carriers missed our check: for Si in β-Ga₂O₃ and Zn in GaAs, HSE06 gave only about 12% of that inferred from measurements, and the meta-GGAs about 5%. In our tests on F in ZnO and Al in Si, a cutoff of 620 eV with finer grids moved the meta-GGAs' change of gap, Fermi level and mass by at most 1%. For Al in 54 atoms of Si, a finer k-mesh moved HSE06's by 3%, 1% and under 1%. The array's shape matters. For 147 dopants in two shapes of cell, scaled to one concentration, r²SCAN's change of gap differed by a median of 0.012 eV (28% of it), and for one in ten by over 0.04 eV, or more than its own size. Between two shapes of cell, for 120 donors and acceptors in r²SCAN, the dopant's effect on the Fermi level differed by a median of 0.006 eV (2% of its depth), and for one in ten by over 0.04 eV (9%). Its effect on the mass differed by under 4% of the mass for nine in ten. ", "r²SCAN, a meta-GGA": {"k_mesh": "3×3×3, through Γ", "spin": "It was started with a moment, and lost it.", "outcome": "Each dopant gives 1 free hole to the host's valence band, or 3.1×10²⁰ cm⁻³.", "gap_change_eV": -0.062, "conduction_edge": {"shift_eV": 0.018, "weight_kept_percent": 100, "on_the_dopant_percent": 0.5}, "valence_edge": {"shift_eV": 0.079, "weight_kept_percent": 90, "on_the_dopant_percent": 3.4, "split_between": [{"shift_eV": -0.331, "weight_percent": 9}, {"shift_eV": 0.079, "weight_percent": 90}]}, "free_holes": {"with_the_dopant": {"fermi_level_below_the_valence_edge_eV": 0.107, "fermi_level_below_the_conduction_edge_eV": 1.121, "absorption_edge's_rise_eV": 0.137, "optical_mass_in_electron_masses": 0.516, "unscreened_plasma_energy_eV": 0.905}, "undoped_in_a_uniform_background": {"gap_change_eV": 0.006, "fermi_level_below_the_valence_edge_eV": 0.112, "absorption_edge's_rise_eV": 0.21, "optical_mass_in_electron_masses": 0.486, "unscreened_plasma_energy_eV": 0.933}, "undoped_with_rigid_bands": {"fermi_level_below_the_valence_edge_eV": 0.112, "absorption_edge's_rise_eV": 0.204, "optical_mass_in_electron_masses": 0.484, "unscreened_plasma_energy_eV": 0.934, "states_at_the_fermi_level_per_eV_cm3": 4.2e+21}, "rigid_bands'_change_with_spin_orbit_coupling": {"fermi_level's_depth_eV": 0.025, "optical_mass_percent": 15}}, "band_at_the_fermi_surface": {"slope_over_the_undoped_band's": 0.94, "at_each_pair_of_k_points": [0.94, 0.94, 0.94, 0.94], "with_only_the_seven_nearest_put_down_to_the_array": 0.93, "with_the_array's_own_slowing": 0.85, "weight_kept_percent": 84, "on_the_dopant_percent": 3.9, "mostly_in_its_shell": "d", "on_the_replaced_atom_when_undoped_percent": 0.4}}, "TASK, a meta-GGA made for band gaps": {"k_mesh": "3×3×3, through Γ", "spin": "It was started with a moment, and lost it.", "outcome": "Each dopant gives 1 free hole to the host's valence band, or 3.1×10²⁰ cm⁻³.", "gap_change_eV": -0.072, "conduction_edge": {"shift_eV": 0.017, "weight_kept_percent": 100, "on_the_dopant_percent": 0.6}, "valence_edge": {"shift_eV": 0.089, "weight_kept_percent": 89, "on_the_dopant_percent": 3.6, "split_between": [{"shift_eV": -0.346, "weight_percent": 10}, {"shift_eV": 0.088, "weight_percent": 89}]}, "free_holes": {"with_the_dopant": {"fermi_level_below_the_valence_edge_eV": 0.109, "fermi_level_below_the_conduction_edge_eV": 1.852, "absorption_edge's_rise_eV": 0.122, "optical_mass_in_electron_masses": 0.512, "unscreened_plasma_energy_eV": 0.908}, "undoped_in_a_uniform_background": {"gap_change_eV": 0.007, "fermi_level_below_the_valence_edge_eV": 0.116, "absorption_edge's_rise_eV": 0.209, "optical_mass_in_electron_masses": 0.477, "unscreened_plasma_energy_eV": 0.941}, "undoped_with_rigid_bands": {"fermi_level_below_the_valence_edge_eV": 0.116, "absorption_edge's_rise_eV": 0.201, "optical_mass_in_electron_masses": 0.476, "unscreened_plasma_energy_eV": 0.943, "states_at_the_fermi_level_per_eV_cm3": 4e+21}}, "band_at_the_fermi_surface": {"slope_over_the_undoped_band's": 0.93, "at_each_pair_of_k_points": [0.93, 0.93, 0.93, 0.93], "with_only_the_seven_nearest_put_down_to_the_array": 0.92, "with_the_array's_own_slowing": 0.84, "weight_kept_percent": 83, "on_the_dopant_percent": 4.3, "mostly_in_its_shell": "d", "on_the_replaced_atom_when_undoped_percent": 0.4}}, "LAK, a meta-GGA made for gaps and bonding": {"k_mesh": "3×3×3, through Γ", "spin": "It was started with a moment, and lost it.", "outcome": "Each dopant gives 1 free hole to the host's valence band, or 3.1×10²⁰ cm⁻³.", "gap_change_eV": -0.075, "conduction_edge": {"shift_eV": 0.016, "weight_kept_percent": 100, "on_the_dopant_percent": 0.5}, "valence_edge": {"shift_eV": 0.091, "weight_kept_percent": 86, "on_the_dopant_percent": 4.2, "split_between": [{"shift_eV": -0.29, "weight_percent": 13}, {"shift_eV": 0.092, "weight_percent": 86}]}, "free_holes": {"with_the_dopant": {"fermi_level_below_the_valence_edge_eV": 0.097, "fermi_level_below_the_conduction_edge_eV": 1.621, "absorption_edge's_rise_eV": 0.103, "optical_mass_in_electron_masses": 0.578, "unscreened_plasma_energy_eV": 0.855}, "undoped_in_a_uniform_background": {"gap_change_eV": 0.005, "fermi_level_below_the_valence_edge_eV": 0.105, "absorption_edge's_rise_eV": 0.192, "optical_mass_in_electron_masses": 0.527, "unscreened_plasma_energy_eV": 0.896}, "undoped_with_rigid_bands": {"fermi_level_below_the_valence_edge_eV": 0.106, "absorption_edge's_rise_eV": 0.187, "optical_mass_in_electron_masses": 0.525, "unscreened_plasma_energy_eV": 0.897, "states_at_the_fermi_level_per_eV_cm3": 4.4e+21}}, "band_at_the_fermi_surface": {"slope_over_the_undoped_band's": 0.91, "at_each_pair_of_k_points": [0.91, 0.91, 0.91, 0.91], "with_only_the_seven_nearest_put_down_to_the_array": 0.9, "with_the_array's_own_slowing": 0.8, "weight_kept_percent": 79, "on_the_dopant_percent": 4.9, "mostly_in_its_shell": "d", "on_the_replaced_atom_when_undoped_percent": 0.4}}, "no_result": {"HSE06": "It wasn't run in this cell."}, "agreement": "The methods agree on the number of free carriers. At the undoped lattice the gap narrows in r²SCAN, TASK and LAK. Against the rigid bands', the optical mass changes by no more than 8% in r²SCAN and TASK, and rises in LAK. That difference may be due to the correction for the array, rather than to the functionals."}, "run_times": ["PBEsol relaxation of a doped cell in VASP, 6 runs (64 atoms): 148 to 298 s each on 8 vCPUs (AMD EPYC, Intel Xeon).", "r²SCAN relaxation of a doped cell in VASP, 4 runs (64 to 128 atoms): 841 to 3,410 s each on 32 vCPUs (AMD EPYC, Intel Xeon).", "r²SCAN bands of the doped cell in VASP, 2 runs (128 atoms): 4,235 to 7,901 s each on 32 vCPUs (AMD EPYC, Intel Xeon).", "r²SCAN bands of the undoped cell in VASP (128 atoms): 3,751 s on 32 vCPUs (AMD EPYC).", "r²SCAN bands of the undoped cell with carriers in a uniform background in VASP (128 atoms): 5,843 s on 32 vCPUs (Intel Xeon).", "TASK bands of the doped cell in VASP (128 atoms): 5,635 s on 32 vCPUs (Intel Xeon).", "TASK bands of the undoped cell in VASP (128 atoms): 4,544 s on 32 vCPUs (AMD EPYC).", "TASK bands of the undoped cell with carriers in a uniform background in VASP (128 atoms): 4,039 s on 32 vCPUs (AMD EPYC).", "LAK bands of the doped cell in VASP (128 atoms): 8,203 s on 32 vCPUs (AMD EPYC).", "LAK bands of the undoped cell in VASP (128 atoms): 5,286 s on 32 vCPUs (AMD EPYC).", "LAK bands of the undoped cell with carriers in a uniform background in VASP (128 atoms): 4,326 s on 32 vCPUs (AMD EPYC).", "r²SCAN stress of the doped cell in VASP (128 atoms): 6,986 s on 32 vCPUs (Intel Xeon).", "r²SCAN stress of the undoped cell in VASP (128 atoms): 2,832 s on 32 vCPUs (AMD EPYC)."]}